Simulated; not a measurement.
{"formula": "AgCuTiS3", "space_group": "P2_1/m", "property": "dielectric response", "method": {"name": "r²SCAN perturbation theory, at 0 K", "program": "dft", "known_error": "In our tests against measurements, in r²SCAN, electronic permittivities over 5, in transition metals' compounds, were typically 16% too high (12 crystals)."}, "notes": ["In our tests on crystals that have gaps under 1.5 eV and no Pb or Bi, the electronic permittivity was up to 40% off.", "Our six compounds of Cu had electronic permittivities 15 to 38% too high.", "The indices and the reflectance, at normal incidence, hold well below the gap and above the vibrations, and the polarisability is by Clausius and Mossotti's relation. A single permittivity is a mean over directions, and the single index and the reflectance follow from the mean electronic permittivity. The principal indices are listed lowest first, and the birefringence is their spread.", "Tensors have x along a and y in the plane of a and b, and a Born tensor is that of the atom at its site's listed position, with a row for each direction of the field. An element's sites are numbered in the structure's order.", "The listed frequencies are harmonic, at Γ and transverse, with each degenerate set given once, and a negative one is imaginary. Stability away from Γ wasn't calculated.", "The remaining notes are on the crystal's structure and ground state.", "r²SCAN puts Cu's and Ag's filled d levels too high, so such a compound's gap is typically 0.6 to 1.1 eV too narrow, and can close."], "caution": "Some of these results are doubtful; see the notes after them.", "values": {"static_permittivity": null, "electronic_permittivity": 12.2, "ionic_permittivity": null, "refractive_index": 3.49, "principal_refractive_indices": [3.057, 3.511, 3.862], "birefringence": 0.805, "reflectance_below_the_gap": 0.308, "electronic_polarisability_Å3_per_formula_unit": 20.6, "static_permittivity_tensor": null, "electronic_permittivity_tensor": [[10.9, 0, 1.5], [0, 14.9, 0], [1.5, 0, 10.8]], "born_charges_e": [{"site": "Ag", "mean": 1.57, "tensor": [[2.03, 0, -0.12], [0, 1.53, 0], [-0.25, 0, 1.16]]}, {"site": "Cu", "mean": 0.37, "tensor": [[0.21, 0, -0.01], [0, 0.41, 0], [-0.26, 0, 0.5]]}, {"site": "Ti", "mean": 4.95, "tensor": [[3.59, 0, 1.15], [0, 7.66, 0], [1.77, 0, 3.59]]}, {"site": "S1", "mean": -1.8, "tensor": [[-2.17, 0, -0.46], [0, -1.48, 0], [-1.01, 0, -1.77]]}, {"site": "S2", "mean": -2.25, "tensor": [[-1.38, 0, 0.09], [0, -4.3, 0], [0.1, 0, -1.07]]}, {"site": "S3", "mean": -2.84, "tensor": [[-2.29, 0, -0.66], [0, -3.82, 0], [-0.35, 0, -2.42]]}], "infrared_active_frequencies_cm-1": [-27, 51, 91, 96, 109, 124, 161, 192, 205, 226, 254, 279, 309, 335, 365], "permittivity_that_each_adds": null, "other_optical_frequencies_cm-1": [46, 50, 70, 80, 86, 120, 122, 132, 165, 199, 224, 232, 242, 271, 292, 316, 345, 358], "highest_polar_longitudinal_frequency_cm-1": 383}, "structure": {"cell": {"a": 7.037, "b": 3.552, "c": 9.198, "beta": 107.45}, "sites": [["Ag", "2e", 0.1257, 0.25, 0.129], ["Cu", "2e", 0.8728, 0.25, 0.4253], ["Ti", "2e", 0.352, 0.25, 0.8056], ["S", "2e", 0.0031, 0.25, 0.6892], ["S", "2e", 0.5411, 0.25, 0.326], ["S", "2e", 0.6933, 0.25, 1.0071]], "relaxed_in": "r²SCAN", "starting_structure": "a calculated one from the Alexandria database"}, "ground_state": {"method": "r²SCAN", "program": "dft", "energy_above_hull_meV_per_atom": 40, "magnetic_order": "none"}, "notes_on_the_results": {"notes": ["The least direct gap is only 0.35 eV in r²SCAN, whose gaps are usually too narrow, so the electronic permittivity and the figures that grow with it may be too large. In our tests r²SCAN's ε∞ was 7% above measurement in GaAs, but 29% in Cu₂O, whose band edge has d states.", "The static permittivity is too unsure to count as a result. A vibration at Γ is imaginary, at 27i cm⁻¹, so in r²SCAN the crystal would distort, unless zero-point motion or heat holds it. The ions' response holds only at a minimum. Moving the atoms along the vibration at 27i cm⁻¹ would lower the space group to Pm. From the electrons and the real vibrations alone, the static permittivity would be 76.2 along b, and from 12.3 to 18.9 in the plane of a and c, with a mean of 35.8. That leaves out a polar vibration that came out imaginary or at zero, so a real crystal's value may be far higher for a field along that vibration's dipole.", "The lowest optical vibration's kinetic energy is 65% Ag, 18% S and 10% Ti, and the highest one's 54% S and 42% Ti.", "The structure's symmetry forbids piezoelectricity."]}, "run_times": {"this_property": ["r²SCAN DFPT Γ-point phonons, permittivity and Born charges with their ground state (12 atoms, 168 k-points, further k-points of its own for the field's response): 3.2 min on 16 vCPUs (Intel Xeon).", "r²SCAN DFPT Γ-point phonons with their ground state (12 atoms, 700 k-points): 3.9 min on 16 vCPUs (Intel Xeon).", "Together these used 1.9 vCPU-hours."]}}